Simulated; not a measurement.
{"film": "amorphous In–Ga–Zn oxide (In:Ga:Zn = 4:1:1)", "defect": "one added H", "method": "Plane-wave PAW DFT in VASP 6.6.1, with the potentials In_d, Ga_d_GW, Zn, O and H, at 450 eV, in a periodic amorphous cell of about 72 metal atoms, made self-consistent at the one k-point (¼, ¼, ¼). Each run begins with a rough one in PBEsol, which in a charged cell gives a BRMIX warning, as it starts from neutral atoms. Every run is a single point at a structure that r²SCAN relaxed in our DFT code, in a cell that a learned potential had quenched. A defect's structure is a minimum from a search about one site. It needn't be the lowest there, nor its charge the stable one. The cell has one defect for about 100 O, and a uniform background cancels any charge. Its O are matched to the perfect film's by the least movement, which also names any vacant site, and a distance from the defect is from the nearest of that site and its H. r²SCAN and LAK are meta-GGAs, and HSE06 is a screened hybrid. A shift is a core electron's binding energy, as XPS sees it, less its element's mean in the perfect cell. An initial-state shift has no hole, and is that of the depth of r²SCAN's 1s level, for the metals too. A shift with the hole comes from the cost in total energy of taking an electron from one atom's O 1s, In 3d, Ga 2p or Zn 2p shell and out of the cell, while the valence electrons relax, without spin, and the atoms and the other core electrons are held. That cost less the 1s level's depth is set against its mean over eight O, or two atoms of that metal, drawn at random from the perfect cell, and the difference is added to the initial-state shift. A defect's cell is aligned with the perfect one on the levels of the half of the atoms that lie furthest from the defect. The atoms described are any hydroxyl's O, the nearest metal to any H on metal and, where electrons are trapped, the nearby metal or pair of metals whose spheres gain most s electrons in r²SCAN. Beside an H, those must also match the metals that hold the electrons in our DFT code. If that leaves no O or no metal, the most changed one is added, which is that within 4 Å whose 1s level the defect moves most, up or down. In, Ga and Zn count as bonded to O within 2.65, 2.35 and 2.5 Å, and to H within 2.45, 2.2 and 2.25, and H to O within 1.3.", "film's_making": "The film is modelled by 7 cubic, periodic and stoichiometric cells of 174 atoms, with no surface and no hydrogen of their own. A learned potential cooled each from a melt, at 10 K/ps from 1,900 to 700 K, at no pressure. 1 more of this film's cells was dropped for beginning to crystallise. r²SCAN relaxed the cells to zero pressure, though a cube keeps a shear stress of about 1 GPa, and aged them: it put a vacancy (neutral, and +2) or a proton at each O, or a hydride beside each metal atom, relaxed, undid that and relaxed again, and kept any form that was over 0.04 eV lower with no O–O or metal–metal bond. A wider search can still find lower ones. A sputtered or ALD film isn't made so, and its structure may differ.", "known_errors": "An initial-state shift can have the wrong sign beside a defect: in our first 450 or so defects, r²SCAN's hole added 0.4 to 1.0 eV at a hydroxyl, and took 0.3 to 1.0 eV from a metal with trapped electrons, 0.2 ± 0.1 from a hydride's metal and 0.1 ± 0.2 from an O beside a vacancy. Beside a charged defect that was alone, with no free carriers, the shifts would be roughly 0.2 eV higher for each positive charge and lower for each negative one, which can be 100% of them, and that isn't added. The few drawn atoms leave the zero of the shifts with a hole unsure by about 0.04 eV, or 8% of a shift of 0.5 eV. In five defects' cells, a cutoff of 600 eV or four k-points moved r²SCAN's shifts by at most 0.01 eV, or 2% of their mean size. Between gases, such shifts were within about 5% of those of PySCF with all electrons, though each metal had only two or three gases. No larger cell was tried, and no second code has repeated a film.", "lab_check": "Against hydroxyls' measured O 1s shifts in eight crystalline hydroxides and oxyhydroxides, r²SCAN's were 14% (0.16 eV) off on average, mostly too small, which passes our bar of 25%. LAK's and HSE06's were 12% off. In amorphous InGaZnO₄, ZnGa₂O₄ and ZnAl₂O₄, seven separations of O 1s from a metal's line, less the same in that metal's own oxide, were 92% (0.23 eV) off in r²SCAN, which misses that bar, though the sources themselves scatter by 0.1 to 0.3 eV. The shifts of metal–metal bonds in GaSe and InSe had the right sign and were 33% too small, but are too few for a test. No shift at a vacancy or a hydride was checked.", "series": "XPS shifts: added H atoms in amorphous In–Ga–Zn oxide (In:Ga:Zn = 4:1:1)", "cell": {"name": "cell 7, site 106", "atoms_with_no_defect": "In48 Ga12 Zn12 O102", "side_Å": 13.24, "film's_density_g/cm³": 6.37}, "charge": "−1", "hydrogen_is": "H on metal", "atoms_within_4_Å_of_the_defect_or_described_below,_by_their_numbers_in_this_cell,_xyz_in_Å": "H 174: 0.00 0.00 0.00; Ga 54: 1.30 0.12 0.84; O 137: -0.70 -1.95 -1.35; O 93: 0.78 1.95 1.48; O 161: 2.23 -1.19 -0.49; O 106: -2.31 1.42 -0.03; In 18: -2.27 -0.05 -1.57; O 163: 1.08 -0.50 2.67; O 79: -1.42 -2.05 1.66; O 98: -0.78 0.37 -3.01; In 19: -1.15 2.67 1.19; O 172: 3.11 0.69 0.96; In 21: 1.17 -2.96 -0.98; Ga 59: 2.30 -0.63 -2.34; O 138: 2.12 1.15 -2.46; In 6: -1.89 -3.08 -0.09; In 42: 0.30 -2.50 2.73; O 123: -1.72 1.00 3.21; O 136: -3.44 -1.63 -0.54; O 109: 1.45 -2.06 -3.01; In 32: 0.28 1.54 3.62", "about_this_form": ["This form came from a search for H on metal, which usually isn't the lowest at this charge: in r²SCAN a hydroxyl beside a metal–metal bond is often lower."], "atoms": [{"line": "O 1s of atom 161", "is": "the most changed O within 4 Å", "neighbours_(and_how_many_O_each_metal_has)": "Ga at 1.93 Å (4 O), Ga at 2.08 Å (4 O), In at 2.13 Å (6 O), In at 2.21 Å (6 O)", "from_the_defect_Å": 2.58, "in_the_perfect_film": "Ga at 1.84 Å (4 O), Ga at 1.96 Å (4 O), In at 2.18 Å (6 O), In at 2.48 Å (6 O)", "moved_from_there_Å": 0.28, "initial-state_shift_in_r²SCAN_eV": -0.2, "of_which_the_change_from_the_perfect_film_eV": -0.77, "shift_with_the_hole_eV": {"r²SCAN": -0.1, "LAK": -0.11, "HSE06": -0.11}}, {"line": "Ga 2p of atom 54", "is": "the nearest metal to an H on metal", "neighbours": "O at 1.91, 1.94, 2.01 and 2.08 Å; H at 1.55 Å; nearest metal In at 3.04 Å", "from_the_defect_Å": 1.55, "in_the_perfect_film": "O at 1.84, 1.86, 1.86 and 1.87 Å; nearest metal In at 2.91 Å", "moved_from_there_Å": 0.37, "initial-state_shift_in_r²SCAN_eV": -0.55, "of_which_the_change_from_the_perfect_film_eV": -0.78, "shift_with_the_hole_eV": {"r²SCAN": -0.7, "LAK": -0.68, "HSE06": -0.75}}], "other_atoms_within_4_Å": {"columns": "the atom (and its neighbours), its distance from the defect in Å, its initial-state shift in r²SCAN, and the change in that from the perfect film, in eV", "rows": ["O 137 (In4) 2.47 -0.85 -0.06", "O 93 (In3Ga) 2.57 -0.35 -0.60", "O 106 (In3) 2.71 -0.60 -0.09", "In 18 (6 O) 2.76 -0.09 0.09", "O 163 (In2GaZn) 2.92 -0.09 -0.44", "O 79 (In3) 2.99 -0.49 -0.09", "O 98 (In3) 3.13 -0.57 -0.01", "In 19 (5 O) 3.15 -0.19 -0.09", "O 172 (In2Ga) 3.33 -0.58 -0.36", "In 21 (6 O) 3.33 -0.11 -0.12", "Ga 59 (4 O) 3.34 -0.16 -0.24", "O 138 (In2Ga) 3.45 0.29 -0.03", "In 6 (6 O) 3.61 -0.33 -0.01", "In 42 (6 O) 3.72 -0.14 -0.04", "O 123 (In3) 3.78 -0.66 -0.09", "O 136 (In4) 3.85 -0.25 0.01", "O 109 (In2Ga) 3.93 -0.37 -0.18", "In 32 (6 O) 3.94 0.26 -0.22"]}, "initial-state_shifts_in_r²SCAN_of_the_cell's_102_O": {"mean_change_from_the_perfect_film_of_the_12_within_4_Å_eV": -0.23, "greatest_eV": {"here": 0.92, "at_the_same_sites_in_the_perfect_film": 0.93}, "number_over_+0.8_eV": {"here": 2, "at_the_same_sites_in_the_perfect_film": 1}}, "rough_addition_to_the_shifts_beside_the_defect_if_it_were_alone,_with_no_background_or_free_carriers,_as_a_point_charge_in_the_film's_calculated_static_permittivity_eV": -0.18, "mean_seconds_for_one_hole_on_16_vCPUs,_with_the_last_two_starting_from_r²SCAN's_orbitals": {"the start in PBEsol": 292, "r²SCAN": 462, "LAK": 524, "HSE06": 3046}, "run_times": ["r²SCAN ground state, with core levels and field gradients, in VASP, 2 runs (174 to 175 atoms): 529 to 580 s each on 16 vCPUs (Intel Xeon).", "single points with a core hole in r²SCAN, then LAK, then HSE06, in VASP, 2 runs (175 atoms): 3,873 to 4,776 s each on 16 vCPUs (AMD EPYC, Intel Xeon).", "LAK ground state, with core levels and field gradients, in VASP (175 atoms): 595 s on 16 vCPUs (Intel Xeon).", "HSE06 ground state, with core levels and field gradients, in VASP (175 atoms): 3,478 s on 16 vCPUs (Intel Xeon)."]}